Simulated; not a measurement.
{"formula": "V3FeAs4", "space_group": "Pm", "property": "plasma frequency and Fermi velocity", "method": {"name": "r²SCAN", "program": "The DFT code and BoltzTraP2 26.3.1", "known_error": "In our tests on 28 metals, its plasma frequencies missed the measured ones by 13% in the median and were mostly too high, most of all in the magnets Fe and FeSn, at 1.7 and 2.6 times the measured."}, "notes": ["BoltzTraP2 interpolated the bands from 1102 irreducible k-points. The sums over the Fermi surface are at 300 K, without spin–orbit coupling, averaged over magnetic domains. The plasma frequency is Drude's, unscreened. All electrons are taken to have one mean free path λ, which isn't calculated. Correlations that make electrons heavier are left out.", "These are the figures of the magnetic order that is given, and can change much with that order.", "The remaining notes are on the crystal's structure and ground state.", "r²SCAN puts the magnetic metals Cr, Fe and Co too low in energy beside many of their compounds, so one that has been made can seem unstable, most of all where that element is among its competing phases.", "r²SCAN can give a metal moments that are too large, or that the real one lacks, and can choose the wrong order.", "r²SCAN's large moments on V made several metals' volumes over 5% too large in our tests."], "caution": "The crystal's structure or ground state is in some doubt; see the notes after the results.", "structure": {"cell": {"a": 5.72, "b": 3.493, "c": 6.386, "beta": 90.27}, "sites": [["V", "1a", 0, 0, 0], ["V", "1a", 0.5021, 0, 0.0697], ["V", "1b", 0.5083, 0.5, 0.4928], ["Fe", "1b", 0.0098, 0.5, 0.5744], ["As", "1a", 0.2814, 0, 0.7002], ["As", "1a", 0.8, 0, 0.3624], ["As", "1b", 0.2152, 0.5, 0.2107], ["As", "1b", 0.7175, 0.5, 0.8531]], "relaxed_in": "r²SCAN", "starting_structure": "a calculated one from the Open Quantum Materials Database"}, "values": {"plasma_frequency_eV": 0.8, "rms_fermi_velocity_1e5_m_per_s": 1.17, "resistivity_times_mean_free_path_1e-16_ohm_m2": 98.1, "lowest_plasma_frequency_eV": 0.72, "highest_plasma_frequency_eV": 0.93, "resistivity_times_mean_free_path_along_best_axis_1e-16_ohm_m2": 76.8, "resistivity_times_mean_free_path_along_worst_axis_1e-16_ohm_m2": 118}, "ground_state": {"method": "r²SCAN", "program": "dft", "energy_above_hull_meV_per_atom": 38, "magnetic_order": "antiferromagnetic"}, "notes_on_the_results": {"notes": ["The plasma frequency is 0.93 eV at 24° from [101], 0.73 along b and 0.72 at 18° from [10−1], with a root mean square of 0.80. On their own k-mesh, these sums have 0.29 states per eV and atom at the Fermi level.", "The resistivity times λ is 76.8 × 10⁻¹⁶ Ω m² at 23° from the normal to the bc plane, 110 along b and 118 at 19° from [10−1], with a harmonic mean of 98.1.", "The remaining notes are on the crystal's structure and ground state.", "In its magnetic order, a distortion strains the crystal by up to 0.3% and shifts atoms by up to 0.03 Å, which is averaged out in the structure that is given."]}, "run_times": {"this_property": ["r²SCAN single point with band energies, 6 runs (16 atoms, 360 k-points, spin-polarised): from 2.4 min (bands at 320 k-points) to 4.4 min (bands at 551 k-points) on 16 vCPUs, summing to 19 min.", "BoltzTraP2, band interpolation and Boltzmann transport, 3 runs (16 atoms, 12 bands): from 3 s (151 irreducible k-points) to 8 s (1,102 irreducible k-points) on 4 vCPUs (AMD EPYC), summing to 15 s.", "Together these used 5.0 vCPU-hours."]}}